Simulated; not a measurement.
{"material": "amorphous Si₀.₉La₀.₁O₁.₁₉N₀.₅₁ on 4H-SiC", "family": "amorphous insulators on GaN and silicon carbide", "design": {"channel": "4H-SiC", "host": "Si", "guest": "La", "share": 0.1, "nitrogen": 0.3}, "what": "one periodic stack of amorphous Si₀.₉La₀.₁O₁.₁₉N₀.₅₁ and 4H-SiC(0001), with two interfaces", "formula": "La4C120H24N24O56Si157", "method": "Quenched from the melt with the learned potential PET-MAD, and partly relaxed in r²SCAN with the channel's inner planes held. The barriers use this stack's line-up, HSE06 edges for the channel, and dielectric-dependent PBE0 edges for the vibrating glass. The channel is two mirrored halves, whose backs are capped with hydrogen and face each other across a gap.", "check_against_measurements": {"summary": "Barriers for holes were compared with 18 photoemission values from three groups, mostly of simple oxides on GaN. A change of insulator within one group's values was 0.63 eV off, against 1.03 eV for predicting no change, but among the metal oxides alone it was hardly better than predicting no change. Barriers for electrons failed the same check (1.6 eV off, no better than no change), and oxynitrides, the interface's own dipole and the other properties are unchecked.", "properties": {"barrier for holes": {"bar": "missed, with an error in a change of 0.63 eV, where 0.5 was allowed and predicting no change gives 1.03", "least_change_taken_as_resolved": "0.65 eV"}}, "failed": {"barrier for electrons": "an error in a change of 1.63 eV, against a bar of 0.50 and 1.60 for predicting no change"}}, "known_limit": "Against 12 measured cases on GaN and SiC, ten of this method's conduction edges were within about 0.8 eV, as often high as low. MgO's was about 3 eV too low, and that of an oxide of Al and Ti 1.5 eV too high. So a change in the barrier for electrons between insulators was no better than predicting none.", "caveats": ["By our own rule, a cell is partly crystallised if its cations' strongest Bragg peak is over half a perfect crystal's. Glassy ones have 0.15 to 0.4 of it, and some lie between.", "The hybrid's gaps of these glasses can miss those of real films by about 2 eV either way. Silica's is 9.9 eV against a measured 8.9 (Afanas'ev and Stesmans, 2000), and MgO's barriers on GaN are 2.3 eV for holes and 0.1 for electrons, against a measured 1.2 and 2.8 (Supardan and colleagues, 2019)."], "against_photoemission": "This very pair wasn't compared. In the check's SiO₂ on 4H-SiC, the insulator's conduction edge over the channel's valence edge is 0.13 eV above one group's measured value, and the barrier for holes is 0.88 eV above one group's measured value. Nitrogen moves the valence edge, and this design may miss by another amount.", "quench_ps": 13.8, "partly_crystallised": false, "strongest_bragg_peak_of_the_cations": 0.197, "barriers_ev": {"electrons": 2.567, "holes": 0.835}, "r2scan_gap_at_one_k_point_ev": 1.05, "largest_force_left_ev_angstrom": 0.064, "structure_from_learned_potential": {"lattice_angstrom": [[9.228, 5.328, 0.0], [-9.228, 5.328, 0.0], [0.0, 0.0, 46.561]], "sites_fractional": [["Si", 0.9975, 0.4996, 0.582], ["Si", 0.1691, 0.8332, 0.5872], ["Si", 0.9998, 0.9944, 0.5923], ["Si", 0.1693, 0.3324, 0.5885], ["Si", 0.3272, 0.6618, 0.5875], ["Si", 0.3305, 0.166, 0.587], ["Si", 0.4959, 0.5026, 0.5881], ["Si", 0.6634, 0.8325, 0.5879], ["Si", 0.491, 0.0011, 0.5899], ["Si", 0.663, 0.3286, 0.5889], ["Si", 0.8231, 0.6645, 0.5886], ["Si", 0.8222, 0.1599, 0.5888], ["C", 0.1631, 0.6648, 0.5736], ["C", 0.3306, 0.0008, 0.5732], ["C", 0.1607, 0.1627, 0.5757], ["C", 0.33, 0.4981, 0.5736], ["C", 0.4952, 0.8342, 0.5764], ["C", 0.4995, 0.3354, 0.5758], ["C", 0.6621, 0.6665, 0.5734], ["C", 0.8346, 0.9994, 0.5767], ["C", 0.6606, 0.1633, 0.5743], ["C", 0.8293, 0.4989, 0.576], ["C", 0.9964, 0.8293, 0.5766], ["C", 0.9963, 0.3298, 0.5771], ["Si", 0.1664, 0.6669, 0.5332], ["Si", 0.3336, 0.0005, 0.5338], ["Si", 0.1648, 0.1652, 0.5348], ["Si", 0.3335, 0.4998, 0.5339], ["Si", 0.4993, 0.8338, 0.535], ["Si", 0.4997, 0.3335, 0.5347], ["Si", 0.6657, 0.6668, 0.5339], ["Si", 0.834, 0.9998, 0.5352], ["Si", 0.6645, 0.165, 0.5343], ["Si", 0.832, 0.4999, 0.534], ["Si", 0.9993, 0.8337, 0.5351], ["Si", 0.9995, 0.3324, 0.5343], ["C", 0.1667, 0.5, 0.5211], ["C", 0.3333, 0.8333, 0.5211], ["C", 0.1667, 1.0, 0.5211], ["C", 0.3333, 0.3333, 0.5211], ["C", 0.5, 0.6667, 0.5211], ["C", 0.5, 0.1667, 0.5211], ["C", 0.6667, 0.5, 0.5211], ["C", 0.8333, 0.8333, 0.5211], ["C", 0.6667, 1.0, 0.5211], ["C", 0.8333, 0.3333, 0.5211], ["C", 0.0, 0.6667, 0.5211], ["C", 0.0, 0.1667, 0.5211], ["Si", 0.1667, 0.5, 0.4804], ["Si", 0.3333, 0.8333, 0.4804], ["Si", 0.1667, 1.0, 0.4804], ["Si", 0.3333, 0.3333, 0.4804], ["Si", 0.5, 0.6667, 0.4804], ["Si", 0.5, 0.1667, 0.4804], ["Si", 0.6667, 0.5, 0.4804], ["Si", 0.8333, 0.8333, 0.4804], ["Si", 0.6667, 1.0, 0.4804], ["Si", 0.8333, 0.3333, 0.4804], ["Si", 0.0, 0.6667, 0.4804], ["Si", 0.0, 0.1667, 0.4804], ["C", 0.1667, 0.6667, 0.4669], ["C", 0.3333, 0.0, 0.4669], ["C", 0.1667, 0.1667, 0.4669], ["C", 0.3333, 0.5, 0.4669], ["C", 0.5, 0.8333, 0.4669], ["C", 0.5, 0.3333, 0.4669], ["C", 0.6667, 0.6667, 0.4669], ["C", 0.8333, 0.0, 0.4669], ["C", 0.6667, 0.1667, 0.4669], ["C", 0.8333, 0.5, 0.4669], ["C", 0.0, 0.8333, 0.4669], ["C", 0.0, 0.3333, 0.4669], ["Si", 0.1667, 0.6667, 0.4263], ["Si", 0.3333, 0.0, 0.4263], ["Si", 0.1667, 0.1667, 0.4263], ["Si", 0.3333, 0.5, 0.4263], ["Si", 0.5, 0.8333, 0.4263], ["Si", 0.5, 0.3333, 0.4263], ["Si", 0.6667, 0.6667, 0.4263], ["Si", 0.8333, 0.0, 0.4263], ["Si", 0.6667, 0.1667, 0.4263], ["Si", 0.8333, 0.5, 0.4263], ["Si", 0.0, 0.8333, 0.4263], ["Si", 0.0, 0.3333, 0.4263], ["C", 1.0, 0.5, 0.4129], ["C", 0.1667, 0.8333, 0.4129], ["C", 0.0, 0.0, 0.4129], ["C", 0.1667, 0.3333, 0.4129], ["C", 0.3333, 0.6667, 0.4129], ["C", 0.3333, 0.1667, 0.4129], ["C", 0.5, 0.5, 0.4129], ["C", 0.6667, 0.8333, 0.4129], ["C", 0.5, 1.0, 0.4129], ["C", 0.6667, 0.3333, 0.4129], ["C", 0.8333, 0.6667, 0.4129], ["C", 0.8333, 0.1667, 0.4129], ["Si", 1.0, 0.5, 0.3723], ["Si", 0.1667, 0.8333, 0.3723], ["Si", 0.0, 0.0, 0.3723], ["Si", 0.1667, 0.3333, 0.3723], ["Si", 0.3333, 0.6667, 0.3723], ["Si", 0.3333, 0.1667, 0.3723], ["Si", 0.5, 0.5, 0.3723], ["Si", 0.6667, 0.8333, 0.3723], ["Si", 0.5, 1.0, 0.3723], ["Si", 0.6667, 0.3333, 0.3723], ["Si", 0.8333, 0.6667, 0.3723], ["Si", 0.8333, 0.1667, 0.3723], ["C", 0.1667, 0.6667, 0.3587], ["C", 0.3333, 0.0, 0.3587], ["C", 0.1667, 0.1667, 0.3587], ["C", 0.3333, 0.5, 0.3587], ["C", 0.5, 0.8333, 0.3587], ["C", 0.5, 0.3333, 0.3587], ["C", 0.6667, 0.6667, 0.3587], ["C", 0.8333, 0.0, 0.3587], ["C", 0.6667, 0.1667, 0.3587], ["C", 0.8333, 0.5, 0.3587], ["C", 0.0, 0.8333, 0.3587], ["C", 0.0, 0.3333, 0.3587], ["H", 0.1667, 0.6667, 0.3357], ["H", 0.3333, 0.0, 0.3357], ["H", 0.1667, 0.1667, 0.3357], ["H", 0.3333, 0.5, 0.3357], ["H", 0.5, 0.8333, 0.3357], ["H", 0.5, 0.3333, 0.3357], ["H", 0.6667, 0.6667, 0.3357], ["H", 0.8333, 0.0, 0.3357], ["H", 0.6667, 0.1667, 0.3357], ["H", 0.8333, 0.5, 0.3357], ["H", 0.0, 0.8333, 0.3357], ["H", 0.0, 0.3333, 0.3357], ["Si", 1.0, 0.4987, 0.0005], ["Si", 0.1721, 0.8403, 0.9995], ["Si", 0.0127, 0.006, 0.999], ["Si", 0.1658, 0.3362, 0.9988], ["Si", 0.3356, 0.6715, 0.0003], ["Si", 0.3456, 0.174, 0.9973], ["Si", 0.5101, 0.5134, 0.9976], ["Si", 0.6695, 0.8411, 0.0013], ["Si", 0.5058, 0.0072, 0.9994], ["Si", 0.6704, 0.3364, 0.0013], ["Si", 0.8393, 0.6735, 0.002], ["Si", 0.8367, 0.1696, 0.0021], ["C", 0.1678, 0.6697, 0.0121], ["C", 0.3391, 0.0059, 0.0133], ["C", 0.1763, 0.1742, 0.012], ["C", 0.337, 0.5034, 0.0116], ["C", 0.5012, 0.8388, 0.0139], ["C", 0.5048, 0.3424, 0.0121], ["C", 0.6711, 0.6737, 0.0141], ["C", 0.841, 0.0032, 0.0127], ["C", 0.6702, 0.1695, 0.0146], ["C", 0.8364, 0.5035, 0.0138], ["C", 0.0062, 0.8386, 0.014], ["C", 0.0034, 0.3359, 0.0151], ["Si", 0.1668, 0.6673, 0.0537], ["Si", 0.3344, 0.0012, 0.0537], ["Si", 0.169, 0.1683, 0.0533], ["Si", 0.3343, 0.4999, 0.0533], ["Si", 0.4996, 0.8344, 0.0543], ["Si", 0.4998, 0.3348, 0.0534], ["Si", 0.667, 0.6676, 0.0543], ["Si", 0.8351, 0.0003, 0.054], ["Si", 0.6668, 0.1667, 0.0546], ["Si", 0.8336, 0.5001, 0.0544], ["Si", 0.0015, 0.8349, 0.0543], ["Si", 0.0009, 0.3338, 0.0547], ["C", 0.1667, 0.5, 0.0675], ["C", 0.3333, 0.8333, 0.0675], ["C", 0.1667, 1.0, 0.0675], ["C", 0.3333, 0.3333, 0.0675], ["C", 0.5, 0.6667, 0.0675], ["C", 0.5, 0.1667, 0.0675], ["C", 0.6667, 0.5, 0.0675], ["C", 0.8333, 0.8333, 0.0675], ["C", 0.6667, 1.0, 0.0675], ["C", 0.8333, 0.3333, 0.0675], ["C", 0.0, 0.6667, 0.0675], ["C", 0.0, 0.1667, 0.0675], ["Si", 0.1667, 0.5, 0.1082], ["Si", 0.3333, 0.8333, 0.1082], ["Si", 0.1667, 1.0, 0.1082], ["Si", 0.3333, 0.3333, 0.1082], ["Si", 0.5, 0.6667, 0.1082], ["Si", 0.5, 0.1667, 0.1082], ["Si", 0.6667, 0.5, 0.1082], ["Si", 0.8333, 0.8333, 0.1082], ["Si", 0.6667, 1.0, 0.1082], ["Si", 0.8333, 0.3333, 0.1082], ["Si", 0.0, 0.6667, 0.1082], ["Si", 0.0, 0.1667, 0.1082], ["C", 0.1667, 0.6667, 0.1217], ["C", 0.3333, 0.0, 0.1217], ["C", 0.1667, 0.1667, 0.1217], ["C", 0.3333, 0.5, 0.1217], ["C", 0.5, 0.8333, 0.1217], ["C", 0.5, 0.3333, 0.1217], ["C", 0.6667, 0.6667, 0.1217], ["C", 0.8333, 0.0, 0.1217], ["C", 0.6667, 0.1667, 0.1217], ["C", 0.8333, 0.5, 0.1217], ["C", 0.0, 0.8333, 0.1217], ["C", 0.0, 0.3333, 0.1217], ["Si", 0.1667, 0.6667, 0.1622], ["Si", 0.3333, 0.0, 0.1622], ["Si", 0.1667, 0.1667, 0.1622], ["Si", 0.3333, 0.5, 0.1622], ["Si", 0.5, 0.8333, 0.1622], ["Si", 0.5, 0.3333, 0.1622], ["Si", 0.6667, 0.6667, 0.1622], ["Si", 0.8333, 0.0, 0.1622], ["Si", 0.6667, 0.1667, 0.1622], ["Si", 0.8333, 0.5, 0.1622], ["Si", 0.0, 0.8333, 0.1622], ["Si", 0.0, 0.3333, 0.1622], ["C", 1.0, 0.5, 0.1756], ["C", 0.1667, 0.8333, 0.1756], ["C", 0.0, 0.0, 0.1756], ["C", 0.1667, 0.3333, 0.1756], ["C", 0.3333, 0.6667, 0.1756], ["C", 0.3333, 0.1667, 0.1756], ["C", 0.5, 0.5, 0.1756], ["C", 0.6667, 0.8333, 0.1756], ["C", 0.5, 1.0, 0.1756], ["C", 0.6667, 0.3333, 0.1756], ["C", 0.8333, 0.6667, 0.1756], ["C", 0.8333, 0.1667, 0.1756], ["Si", 1.0, 0.5, 0.2163], ["Si", 0.1667, 0.8333, 0.2163], ["Si", 0.0, 0.0, 0.2163], ["Si", 0.1667, 0.3333, 0.2163], ["Si", 0.3333, 0.6667, 0.2163], ["Si", 0.3333, 0.1667, 0.2163], ["Si", 0.5, 0.5, 0.2163], ["Si", 0.6667, 0.8333, 0.2163], ["Si", 0.5, 1.0, 0.2163], ["Si", 0.6667, 0.3333, 0.2163], ["Si", 0.8333, 0.6667, 0.2163], ["Si", 0.8333, 0.1667, 0.2163], ["C", 0.1667, 0.6667, 0.2298], ["C", 0.3333, 0.0, 0.2298], ["C", 0.1667, 0.1667, 0.2298], ["C", 0.3333, 0.5, 0.2298], ["C", 0.5, 0.8333, 0.2298], ["C", 0.5, 0.3333, 0.2298], ["C", 0.6667, 0.6667, 0.2298], ["C", 0.8333, 0.0, 0.2298], ["C", 0.6667, 0.1667, 0.2298], ["C", 0.8333, 0.5, 0.2298], ["C", 0.0, 0.8333, 0.2298], ["C", 0.0, 0.3333, 0.2298], ["H", 0.1667, 0.6667, 0.2528], ["H", 0.3333, 0.0, 0.2528], ["H", 0.1667, 0.1667, 0.2528], ["H", 0.3333, 0.5, 0.2528], ["H", 0.5, 0.8333, 0.2528], ["H", 0.5, 0.3333, 0.2528], ["H", 0.6667, 0.6667, 0.2528], ["H", 0.8333, 0.0, 0.2528], ["H", 0.6667, 0.1667, 0.2528], ["H", 0.8333, 0.5, 0.2528], ["H", 0.0, 0.8333, 0.2528], ["H", 0.0, 0.3333, 0.2528], ["N", 0.4884, 0.0312, 0.6278], ["Si", 0.6499, 0.6701, 0.6372], ["N", 0.5586, 0.4099, 0.8764], ["O", 0.7693, 0.7745, 0.9236], ["O", 0.0615, 0.2903, 0.7849], ["O", 0.2419, 0.8392, 0.8663], ["O", 0.7435, 0.3909, 0.8342], ["O", 0.8191, 0.4466, 0.6742], ["N", 0.2135, 0.9904, 0.6684], ["O", 0.7145, 0.5079, 0.9247], ["O", 0.569, 0.7745, 0.7691], ["N", 0.0836, 0.7837, 0.7929], ["N", 0.9878, 0.5103, 0.7615], ["Si", 0.7114, 0.6276, 0.9441], ["O", 0.7603, 0.9844, 0.8289], ["Si", 0.6725, 0.0728, 0.8392], ["O", 0.7472, 0.7663, 0.7244], ["O", 0.7895, 0.1493, 0.6233], ["Si", 0.1398, 0.3643, 0.69], ["O", 0.0473, 0.6013, 0.649], ["N", 0.5397, 0.5639, 0.96], ["Si", 0.9781, 0.3217, 0.9525], ["O", 0.8203, 0.5695, 0.7928], ["O", 0.675, 0.3164, 0.6237], ["Si", 0.022, 0.0679, 0.7142], ["Si", 0.2751, 0.1927, 0.7253], ["Si", 0.3233, 0.4985, 0.638], ["O", 0.3853, 0.6875, 0.8597], ["O", 0.7793, 0.6461, 0.6228], ["N", 0.0035, 0.4715, 0.8152], ["O", 0.6538, 0.6983, 0.6713], ["Si", 0.976, 0.8654, 0.7994], ["Si", 0.9813, 0.5907, 0.7916], ["O", 0.3283, 0.8223, 0.7631], ["La", 0.8222, 0.2552, 0.7724], ["O", 0.687, 0.1735, 0.6723], ["O", 0.2385, 0.4152, 0.8267], ["Si", 0.7998, 0.7891, 0.6912], ["O", 0.4112, 0.18, 0.7176], ["Si", 0.0359, 0.9354, 0.6614], ["N", 0.3597, 0.1565, 0.9592], ["Si", 0.0021, 0.4668, 0.899], ["O", 0.8449, 0.1776, 0.9671], ["Si", 0.3688, 0.8256, 0.8518], ["O", 0.0572, 0.436, 0.8678], ["O", 0.1336, 0.014, 0.7276], ["Si", 0.0948, 0.1684, 0.7708], ["Si", 0.5026, 0.7016, 0.9518], ["N", 0.1649, 0.2293, 0.7025], ["Si", 0.306, 0.6316, 0.6967], ["O", 0.8373, 0.8181, 0.7773], ["Si", 0.5365, 0.1778, 0.9481], ["O", 0.3518, 0.6762, 0.9648], ["O", 0.6449, 0.8424, 0.9664], ["Si", 0.5087, 0.1664, 0.8022], ["O", 0.6146, 0.5591, 0.7623], ["O", 0.5159, 0.7367, 0.9172], ["O", 0.3392, 0.8179, 0.8171], ["O", 0.2786, 0.571, 0.7796], ["La", 0.0491, 0.7766, 0.8914], ["O", 0.9862, 0.4689, 0.9658], ["O", 0.5297, 0.9653, 0.8573], ["O", 0.006, 0.9764, 0.6277], ["Si", 0.9504, 0.6136, 0.6749], ["Si", 0.6567, 0.1653, 0.6379], ["N", 0.6374, 0.12, 0.8067], ["Si", 0.3959, 0.7092, 0.7588], ["N", 0.8556, 0.4693, 0.8831], ["O", 0.1145, 0.6172, 0.9125], ["N", 0.2965, 0.6334, 0.6234], ["N", 0.3009, 0.7627, 0.6759], ["O", 0.0107, 0.6351, 0.7083], ["Si", 0.5886, 0.3797, 0.8431], ["N", 0.4144, 0.7223, 0.7234], ["O", 0.1616, 0.9836, 0.9158], ["Si", 0.2715, 0.868, 0.792], ["O", 0.7097, 0.8119, 0.8733], ["Si", 0.8003, 0.8772, 0.8447], ["O", 0.1953, 0.3462, 0.6232], ["N", 0.6274, 0.2197, 0.9139], ["N", 0.9339, 0.3043, 0.9172], ["O", 0.592, 0.3095, 0.7795], ["Si", 0.0097, 0.5036, 0.7272], ["La", 0.3242, 0.4744, 0.8693], ["Si", 0.1886, 0.0082, 0.9492], ["O", 0.3544, 0.0438, 0.7883], ["O", 0.1316, 0.3325, 0.9637], ["O", 0.9771, 0.2975, 0.6743], ["Si", 0.6473, 0.4805, 0.7884], ["O", 0.6685, 0.8192, 0.6227], ["Si", 0.1568, 0.4529, 0.8025], ["O", 0.0506, 0.0159, 0.9645], ["Si", 0.8364, 0.3096, 0.6846], ["O", 0.2568, 0.2514, 0.757], ["N", 0.7873, 0.2047, 0.8631], ["Si", 0.8875, 0.394, 0.8508], ["Si", 0.6792, 0.3976, 0.8982], ["O", 0.0727, 0.0409, 0.7921], ["O", 0.654, 0.3191, 0.9666], ["N", 0.4893, 0.5263, 0.6251], ["Si", 0.6909, 0.7345, 0.758], ["O", 0.8401, 0.6766, 0.9671], ["N", 0.2131, 0.8427, 0.6222], ["Si", 0.2214, 0.7142, 0.6438], ["O", 0.9639, 0.1049, 0.7449], ["O", 0.5212, 0.031, 0.9639], ["La", 0.3111, 0.9227, 0.7125], ["O", 0.3237, 0.151, 0.6216], ["Si", 0.6842, 0.8444, 0.9066], ["Si", 0.763, 0.1789, 0.9012], ["O", 0.7307, 0.0133, 0.9087], ["N", 0.9221, 0.9732, 0.6859], ["O", 0.857, 0.3354, 0.7195], ["N", 0.1462, 0.4902, 0.713], ["N", 0.9207, 0.754, 0.6723], ["O", 0.465, 0.2193, 0.831], ["N", 0.9197, 0.8373, 0.8342], ["Si", 0.3133, 0.011, 0.6385], ["O", 0.5737, 0.4865, 0.8185], ["O", 0.1758, 0.8602, 0.9646], ["N", 0.2968, 0.4932, 0.6733]]}, "structure_after_r2scan": {"lattice_angstrom": [[9.228, 5.328, 0.0], [-9.228, 5.328, 0.0], [0.0, 0.0, 46.561]], "sites_fractional": [["Si", 0.9977, 0.4978, 0.5829], ["Si", 0.1695, 0.8304, 0.5875], ["Si", 0.9995, 0.9909, 0.5927], ["Si", 0.169, 0.3294, 0.5885], ["Si", 0.3275, 0.6585, 0.5878], ["Si", 0.3297, 0.1628, 0.5874], ["Si", 0.4961, 0.4994, 0.5881], ["Si", 0.6635, 0.8301, 0.5883], ["Si", 0.4911, 0.9983, 0.5902], ["Si", 0.6634, 0.3262, 0.5893], ["Si", 0.8233, 0.6622, 0.5886], ["Si", 0.8229, 0.1579, 0.5889], ["C", 0.1633, 0.6622, 0.5736], ["C", 0.3307, 0.9987, 0.5734], ["C", 0.1605, 0.16, 0.5758], ["C", 0.3301, 0.4953, 0.5735], ["C", 0.4954, 0.8316, 0.5765], ["C", 0.4993, 0.3322, 0.576], ["C", 0.6623, 0.6645, 0.5735], ["C", 0.8344, 0.997, 0.5768], ["C", 0.6611, 0.1614, 0.5743], ["C", 0.8292, 0.4967, 0.576], ["C", 0.9967, 0.8268, 0.5766], ["C", 0.9965, 0.3281, 0.5771], ["Si", 0.1663, 0.6663, 0.5334], ["Si", 0.3335, 0.0002, 0.534], ["Si", 0.165, 0.1647, 0.535], ["Si", 0.3336, 0.4993, 0.534], ["Si", 0.4994, 0.8335, 0.5352], ["Si", 0.4999, 0.3329, 0.5349], ["Si", 0.6657, 0.6665, 0.534], ["Si", 0.834, 0.9992, 0.5354], ["Si", 0.6644, 0.1647, 0.5345], ["Si", 0.8323, 0.4997, 0.5341], ["Si", 0.9992, 0.833, 0.5353], ["Si", 0.9996, 0.3322, 0.5344], ["C", 0.1667, 0.5, 0.5211], ["C", 0.3333, 0.8333, 0.5211], ["C", 0.1667, 1.0, 0.5211], ["C", 0.3333, 0.3333, 0.5211], ["C", 0.5, 0.6667, 0.5211], ["C", 0.5, 0.1667, 0.5211], ["C", 0.6667, 0.5, 0.5211], ["C", 0.8333, 0.8333, 0.5211], ["C", 0.6667, 1.0, 0.5211], ["C", 0.8333, 0.3333, 0.5211], ["C", 0.0, 0.6667, 0.5211], ["C", 0.0, 0.1667, 0.5211], ["Si", 0.1667, 0.5, 0.4804], ["Si", 0.3333, 0.8333, 0.4804], ["Si", 0.1667, 1.0, 0.4804], ["Si", 0.3333, 0.3333, 0.4804], ["Si", 0.5, 0.6667, 0.4804], ["Si", 0.5, 0.1667, 0.4804], ["Si", 0.6667, 0.5, 0.4804], ["Si", 0.8333, 0.8333, 0.4804], ["Si", 0.6667, 1.0, 0.4804], ["Si", 0.8333, 0.3333, 0.4804], ["Si", 0.0, 0.6667, 0.4804], ["Si", 0.0, 0.1667, 0.4804], ["C", 0.1667, 0.6667, 0.4669], ["C", 0.3333, 0.0, 0.4669], ["C", 0.1667, 0.1667, 0.4669], ["C", 0.3333, 0.5, 0.4669], ["C", 0.5, 0.8333, 0.4669], ["C", 0.5, 0.3333, 0.4669], ["C", 0.6667, 0.6667, 0.4669], ["C", 0.8333, 0.0, 0.4669], ["C", 0.6667, 0.1667, 0.4669], ["C", 0.8333, 0.5, 0.4669], ["C", 0.0, 0.8333, 0.4669], ["C", 0.0, 0.3333, 0.4669], ["Si", 0.1667, 0.6667, 0.4263], ["Si", 0.3333, 0.0, 0.4263], ["Si", 0.1667, 0.1667, 0.4263], ["Si", 0.3333, 0.5, 0.4263], ["Si", 0.5, 0.8333, 0.4263], ["Si", 0.5, 0.3333, 0.4263], ["Si", 0.6667, 0.6667, 0.4263], ["Si", 0.8333, 0.0, 0.4263], ["Si", 0.6667, 0.1667, 0.4263], ["Si", 0.8333, 0.5, 0.4263], ["Si", 0.0, 0.8333, 0.4263], ["Si", 0.0, 0.3333, 0.4263], ["C", 1.0, 0.5, 0.4129], ["C", 0.1667, 0.8333, 0.4129], ["C", 0.0, 0.0, 0.4129], ["C", 0.1667, 0.3333, 0.4129], ["C", 0.3333, 0.6667, 0.4129], ["C", 0.3333, 0.1667, 0.4129], ["C", 0.5, 0.5, 0.4129], ["C", 0.6667, 0.8333, 0.4129], ["C", 0.5, 1.0, 0.4129], ["C", 0.6667, 0.3333, 0.4129], ["C", 0.8333, 0.6667, 0.4129], ["C", 0.8333, 0.1667, 0.4129], ["Si", 1.0, 0.5, 0.3723], ["Si", 0.1667, 0.8333, 0.3723], ["Si", 0.0, 0.0, 0.3723], ["Si", 0.1667, 0.3333, 0.3723], ["Si", 0.3333, 0.6667, 0.3723], ["Si", 0.3333, 0.1667, 0.3723], ["Si", 0.5, 0.5, 0.3723], ["Si", 0.6667, 0.8333, 0.3723], ["Si", 0.5, 1.0, 0.3723], ["Si", 0.6667, 0.3333, 0.3723], ["Si", 0.8333, 0.6667, 0.3723], ["Si", 0.8333, 0.1667, 0.3723], ["C", 0.1667, 0.6667, 0.3587], ["C", 0.3333, 0.0, 0.3587], ["C", 0.1667, 0.1667, 0.3587], ["C", 0.3333, 0.5, 0.3587], ["C", 0.5, 0.8333, 0.3587], ["C", 0.5, 0.3333, 0.3587], ["C", 0.6667, 0.6667, 0.3587], ["C", 0.8333, 0.0, 0.3587], ["C", 0.6667, 0.1667, 0.3587], ["C", 0.8333, 0.5, 0.3587], ["C", 0.0, 0.8333, 0.3587], ["C", 0.0, 0.3333, 0.3587], ["H", 0.1667, 0.6667, 0.3357], ["H", 0.3333, 0.0, 0.3357], ["H", 0.1667, 0.1667, 0.3357], ["H", 0.3333, 0.5, 0.3357], ["H", 0.5, 0.8333, 0.3357], ["H", 0.5, 0.3333, 0.3357], ["H", 0.6667, 0.6667, 0.3357], ["H", 0.8333, 0.0, 0.3357], ["H", 0.6667, 0.1667, 0.3357], ["H", 0.8333, 0.5, 0.3357], ["H", 0.0, 0.8333, 0.3357], ["H", 0.0, 0.3333, 0.3357], ["Si", 0.9982, 0.4971, 0.0005], ["Si", 0.1702, 0.8385, 0.9996], ["Si", 0.0106, 0.0046, 0.9993], ["Si", 0.164, 0.3348, 0.999], ["Si", 0.3344, 0.67, 0.0004], ["Si", 0.3432, 0.1715, 0.9975], ["Si", 0.5085, 0.5113, 0.9979], ["Si", 0.6681, 0.8394, 0.0015], ["Si", 0.5044, 0.0054, 0.9998], ["Si", 0.6685, 0.3344, 0.0013], ["Si", 0.8373, 0.6713, 0.002], ["Si", 0.835, 0.1679, 0.0023], ["C", 0.1666, 0.6683, 0.012], ["C", 0.3374, 0.0039, 0.0134], ["C", 0.1746, 0.1731, 0.0122], ["C", 0.3354, 0.5017, 0.0118], ["C", 0.5, 0.8374, 0.0141], ["C", 0.5031, 0.3405, 0.0123], ["C", 0.6701, 0.6723, 0.0142], ["C", 0.8394, 0.0018, 0.0129], ["C", 0.669, 0.1684, 0.0147], ["C", 0.8349, 0.502, 0.0138], ["C", 0.0042, 0.8367, 0.014], ["C", 0.002, 0.3347, 0.0152], ["Si", 0.1666, 0.6671, 0.0536], ["Si", 0.334, 0.0008, 0.0537], ["Si", 0.1688, 0.1681, 0.0533], ["Si", 0.3338, 0.4995, 0.0533], ["Si", 0.4995, 0.8344, 0.0543], ["Si", 0.4994, 0.3346, 0.0534], ["Si", 0.6667, 0.6672, 0.0543], ["Si", 0.8348, 0.9998, 0.0539], ["Si", 0.6667, 0.1666, 0.0545], ["Si", 0.8335, 0.4998, 0.0542], ["Si", 0.0009, 0.8343, 0.0541], ["Si", 0.0005, 0.3335, 0.0547], ["C", 0.1667, 0.5, 0.0675], ["C", 0.3333, 0.8333, 0.0675], ["C", 0.1667, 1.0, 0.0675], ["C", 0.3333, 0.3333, 0.0675], ["C", 0.5, 0.6667, 0.0675], ["C", 0.5, 0.1667, 0.0675], ["C", 0.6667, 0.5, 0.0675], ["C", 0.8333, 0.8333, 0.0675], ["C", 0.6667, 1.0, 0.0675], ["C", 0.8333, 0.3333, 0.0675], ["C", 0.0, 0.6667, 0.0675], ["C", 0.0, 0.1667, 0.0675], ["Si", 0.1667, 0.5, 0.1082], ["Si", 0.3333, 0.8333, 0.1082], ["Si", 0.1667, 1.0, 0.1082], ["Si", 0.3333, 0.3333, 0.1082], ["Si", 0.5, 0.6667, 0.1082], ["Si", 0.5, 0.1667, 0.1082], ["Si", 0.6667, 0.5, 0.1082], ["Si", 0.8333, 0.8333, 0.1082], ["Si", 0.6667, 1.0, 0.1082], ["Si", 0.8333, 0.3333, 0.1082], ["Si", 0.0, 0.6667, 0.1082], ["Si", 0.0, 0.1667, 0.1082], ["C", 0.1667, 0.6667, 0.1217], ["C", 0.3333, 0.0, 0.1217], ["C", 0.1667, 0.1667, 0.1217], ["C", 0.3333, 0.5, 0.1217], ["C", 0.5, 0.8333, 0.1217], ["C", 0.5, 0.3333, 0.1217], ["C", 0.6667, 0.6667, 0.1217], ["C", 0.8333, 0.0, 0.1217], ["C", 0.6667, 0.1667, 0.1217], ["C", 0.8333, 0.5, 0.1217], ["C", 0.0, 0.8333, 0.1217], ["C", 0.0, 0.3333, 0.1217], ["Si", 0.1667, 0.6667, 0.1622], ["Si", 0.3333, 0.0, 0.1622], ["Si", 0.1667, 0.1667, 0.1622], ["Si", 0.3333, 0.5, 0.1622], ["Si", 0.5, 0.8333, 0.1622], ["Si", 0.5, 0.3333, 0.1622], ["Si", 0.6667, 0.6667, 0.1622], ["Si", 0.8333, 0.0, 0.1622], ["Si", 0.6667, 0.1667, 0.1622], ["Si", 0.8333, 0.5, 0.1622], ["Si", 0.0, 0.8333, 0.1622], ["Si", 0.0, 0.3333, 0.1622], ["C", 1.0, 0.5, 0.1756], ["C", 0.1667, 0.8333, 0.1756], ["C", 0.0, 0.0, 0.1756], ["C", 0.1667, 0.3333, 0.1756], ["C", 0.3333, 0.6667, 0.1756], ["C", 0.3333, 0.1667, 0.1756], ["C", 0.5, 0.5, 0.1756], ["C", 0.6667, 0.8333, 0.1756], ["C", 0.5, 1.0, 0.1756], ["C", 0.6667, 0.3333, 0.1756], ["C", 0.8333, 0.6667, 0.1756], ["C", 0.8333, 0.1667, 0.1756], ["Si", 1.0, 0.5, 0.2163], ["Si", 0.1667, 0.8333, 0.2163], ["Si", 0.0, 0.0, 0.2163], ["Si", 0.1667, 0.3333, 0.2163], ["Si", 0.3333, 0.6667, 0.2163], ["Si", 0.3333, 0.1667, 0.2163], ["Si", 0.5, 0.5, 0.2163], ["Si", 0.6667, 0.8333, 0.2163], ["Si", 0.5, 1.0, 0.2163], ["Si", 0.6667, 0.3333, 0.2163], ["Si", 0.8333, 0.6667, 0.2163], ["Si", 0.8333, 0.1667, 0.2163], ["C", 0.1667, 0.6667, 0.2298], ["C", 0.3333, 0.0, 0.2298], ["C", 0.1667, 0.1667, 0.2298], ["C", 0.3333, 0.5, 0.2298], ["C", 0.5, 0.8333, 0.2298], ["C", 0.5, 0.3333, 0.2298], ["C", 0.6667, 0.6667, 0.2298], ["C", 0.8333, 0.0, 0.2298], ["C", 0.6667, 0.1667, 0.2298], ["C", 0.8333, 0.5, 0.2298], ["C", 0.0, 0.8333, 0.2298], ["C", 0.0, 0.3333, 0.2298], ["H", 0.1667, 0.6667, 0.2528], ["H", 0.3333, 0.0, 0.2528], ["H", 0.1667, 0.1667, 0.2528], ["H", 0.3333, 0.5, 0.2528], ["H", 0.5, 0.8333, 0.2528], ["H", 0.5, 0.3333, 0.2528], ["H", 0.6667, 0.6667, 0.2528], ["H", 0.8333, 0.0, 0.2528], ["H", 0.6667, 0.1667, 0.2528], ["H", 0.8333, 0.5, 0.2528], ["H", 0.0, 0.8333, 0.2528], ["H", 0.0, 0.3333, 0.2528], ["N", 0.4898, 0.029, 0.6281], ["Si", 0.6503, 0.6657, 0.6372], ["N", 0.5564, 0.4028, 0.8759], ["O", 0.7659, 0.77, 0.9238], ["O", 0.055, 0.2729, 0.7854], ["O", 0.2455, 0.8356, 0.8678], ["O", 0.7421, 0.382, 0.8341], ["O", 0.8228, 0.4346, 0.6744], ["N", 0.2124, 0.9814, 0.6684], ["O", 0.7103, 0.5027, 0.9243], ["O", 0.5629, 0.753, 0.7691], ["N", 0.0763, 0.7659, 0.7938], ["N", 0.9984, 0.5011, 0.7614], ["Si", 0.7076, 0.6219, 0.9439], ["O", 0.7612, 0.9754, 0.8289], ["Si", 0.6695, 0.0594, 0.8395], ["O", 0.7453, 0.7512, 0.7243], ["O", 0.7905, 0.1459, 0.6233], ["Si", 0.1443, 0.3507, 0.6904], ["O", 0.0447, 0.5922, 0.6475], ["N", 0.5373, 0.561, 0.9602], ["Si", 0.9756, 0.3181, 0.9525], ["O", 0.812, 0.5397, 0.7896], ["O", 0.6768, 0.3132, 0.6241], ["Si", 0.0208, 0.0553, 0.7146], ["Si", 0.2727, 0.174, 0.7267], ["Si", 0.3241, 0.4914, 0.638], ["O", 0.3757, 0.6703, 0.8627], ["O", 0.7802, 0.6431, 0.6228], ["N", 0.9971, 0.4545, 0.8151], ["O", 0.655, 0.6909, 0.6713], ["Si", 0.9683, 0.8477, 0.7998], ["Si", 0.9781, 0.5746, 0.7912], ["O", 0.3262, 0.8081, 0.7649], ["La", 0.8155, 0.2487, 0.7738], ["O", 0.6898, 0.1645, 0.6725], ["O", 0.2331, 0.4004, 0.8267], ["Si", 0.8004, 0.7782, 0.6913], ["O", 0.4084, 0.158, 0.7202], ["Si", 0.0353, 0.9257, 0.6616], ["N", 0.3563, 0.1525, 0.9592], ["Si", 0.9976, 0.4597, 0.8989], ["O", 0.8437, 0.1748, 0.9674], ["Si", 0.365, 0.8093, 0.8532], ["O", 0.0524, 0.4269, 0.868], ["O", 0.1287, 0.9964, 0.7279], ["Si", 0.0875, 0.1511, 0.7713], ["Si", 0.5012, 0.6993, 0.9519], ["N", 0.1677, 0.2156, 0.7034], ["Si", 0.3052, 0.6197, 0.6966], ["O", 0.8289, 0.7946, 0.7777], ["Si", 0.5332, 0.1736, 0.9481], ["O", 0.351, 0.6744, 0.9651], ["O", 0.6423, 0.8392, 0.9667], ["Si", 0.5002, 0.1486, 0.8031], ["O", 0.607, 0.5385, 0.7608], ["O", 0.5138, 0.734, 0.9176], ["O", 0.3283, 0.7942, 0.8187], ["O", 0.2762, 0.5536, 0.7796], ["La", 0.0481, 0.7703, 0.8914], ["O", 0.9825, 0.4645, 0.966], ["O", 0.5283, 0.9477, 0.8576], ["O", 0.0053, 0.9695, 0.6279], ["Si", 0.9518, 0.6025, 0.6747], ["Si", 0.6586, 0.1615, 0.6382], ["N", 0.6306, 0.1042, 0.8071], ["Si", 0.3905, 0.6936, 0.7593], ["N", 0.8514, 0.4606, 0.8829], ["O", 0.1062, 0.6096, 0.913], ["N", 0.2963, 0.6256, 0.6235], ["N", 0.2953, 0.7482, 0.6759], ["O", 0.0152, 0.6224, 0.708], ["Si", 0.5868, 0.3702, 0.8427], ["N", 0.4068, 0.7145, 0.7238], ["O", 0.1544, 0.9811, 0.9159], ["Si", 0.2644, 0.8489, 0.7937], ["O", 0.7067, 0.8061, 0.8735], ["Si", 0.795, 0.8635, 0.8444], ["O", 0.1966, 0.34, 0.6231], ["N", 0.6255, 0.2151, 0.9143], ["N", 0.9301, 0.2983, 0.9174], ["O", 0.5784, 0.287, 0.7795], ["Si", 0.0134, 0.4905, 0.7272], ["La", 0.3162, 0.4516, 0.8698], ["Si", 0.1846, 0.0053, 0.9491], ["O", 0.3434, 0.0241, 0.7908], ["O", 0.13, 0.3307, 0.9639], ["O", 0.9806, 0.2839, 0.6747], ["Si", 0.6385, 0.4595, 0.787], ["O", 0.6677, 0.8147, 0.623], ["Si", 0.1513, 0.4371, 0.8023], ["O", 0.0486, 0.0142, 0.9649], ["Si", 0.8409, 0.2982, 0.6848], ["O", 0.2513, 0.231, 0.7583], ["N", 0.7826, 0.1936, 0.8632], ["Si", 0.8837, 0.3824, 0.8508], ["Si", 0.6763, 0.3914, 0.8979], ["O", 0.0619, 0.0229, 0.7928], ["O", 0.6492, 0.3153, 0.9668], ["N", 0.4906, 0.5223, 0.6251], ["Si", 0.6852, 0.7145, 0.7578], ["O", 0.8352, 0.6705, 0.9671], ["N", 0.2174, 0.8375, 0.6222], ["Si", 0.2201, 0.7055, 0.6437], ["O", 0.9597, 0.0882, 0.745], ["O", 0.5198, 0.0288, 0.9644], ["La", 0.3, 0.8997, 0.7141], ["O", 0.3218, 0.1448, 0.6219], ["Si", 0.6807, 0.8392, 0.9065], ["Si", 0.7597, 0.1719, 0.9012], ["O", 0.7285, 0.0077, 0.9095], ["N", 0.9216, 0.9616, 0.6862], ["O", 0.8601, 0.3241, 0.7197], ["N", 0.1495, 0.4763, 0.7132], ["N", 0.9214, 0.7425, 0.6727], ["O", 0.4628, 0.2072, 0.8319], ["N", 0.912, 0.8187, 0.8347], ["Si", 0.3135, 0.0056, 0.6389], ["O", 0.5726, 0.474, 0.8174], ["O", 0.1726, 0.8582, 0.9647], ["N", 0.2996, 0.4823, 0.6734]]}, "definitions": "The barrier for holes is the channel's valence edge less the insulator's, and that for electrons is the insulator's conduction edge less the channel's. By our own rule, the glass's valence edge passes over one filled level for every 20 anions, which in oxides usually puts it 0.2 to 0.7 eV under the highest, and with nitrogen can put it further. Its conduction edge passes over up to as many empty levels that are spread over fewer than ten atoms.", "run_times": ["r²SCAN and HSE06 on the channel's crystal (8 atoms): 8 s on 16 vCPUs (Intel Xeon).", "melt, quench and vibrations of the glass with PET-MAD, 6 runs (116 atoms): 2,713 to 3,152 s each on 4 vCPUs (AMD EPYC).", "r²SCAN relaxation of the glass in the DFT code, 6 runs (116 atoms): 167 to 418 s each on 16 vCPUs (AMD EPYC, Intel Xeon).", "levels of the glass in the DFT code, once with HSE06 and twice with dielectric-dependent PBE0, 6 runs (116 atoms): 195 to 285 s each on 16 vCPUs (AMD EPYC).", "melt and quench of the insulator on the channel with PET-MAD, 10 runs (289 atoms): 888 to 1,805 s each on 16 vCPUs (AMD EPYC, Intel Xeon).", "r²SCAN relaxation of the stack in the DFT code, 10 runs (385 atoms): 167 to 795 s each on 16 vCPUs (AMD EPYC, Intel Xeon)."]}